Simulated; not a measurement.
{"formula": "Ca2Ga2O5", "space_group": "Ima2", "property": "spin–orbit splittings at the band edges", "method": {"name": "r²SCAN with spin–orbit coupling", "program": "dft", "known_error": "In our tests on 11 semiconductors with no atom heavier than tellurium, r²SCAN's split-off energies were typically 5% under the measured ones (in Carrier and Wei, arXiv:cond-mat/0403409), while its gaps are usually too narrow, and its spin splittings have had only one test against measurement (Sakano et al., arXiv:1205.3005)."}, "notes": ["The bands, and so the gap, were made self-consistent with spin–orbit coupling, with no atom moved.", "The remaining notes are on the crystal's structure and ground state.", "The gap in r²SCAN is typically 20 to 30% too narrow, by our tests."], "structure": {"cell": {"a": 14.581, "b": 5.57, "c": 5.351}, "sites": [["Ca", "8c", 0.1071, 0.0276, 0], ["Ga", "4a", 0, 0, 0.4884], ["Ga", "4b", 0.25, 0.5706, 0.0354], ["O", "4b", 0.25, 0.6238, 0.3855], ["O", "8c", 0.0142, 0.7458, 0.2401], ["O", "8c", 0.1411, 0.0702, 0.4581]], "relaxed_in": "r²SCAN", "starting_structure": "a calculated one from the Materials Project"}, "values": {"r²SCAN_gap_without_the_coupling_eV": 3.0, "r²SCAN_gap_with_the_coupling_eV": 3.0, "valence_top_at": "Γ", "conduction_bottom_at": "Γ", "valence_spin_splitting_meV": 0, "valence_spin_splitting_coefficient_α_eV_Å": "under 0.05", "conduction_spin_splitting_meV": 0, "conduction_spin_splitting_coefficient_α_eV_Å": "under 0.05"}, "ground_state": {"method": "r²SCAN", "program": "dft", "energy_above_hull_meV_per_atom": 9, "magnetic_order": "none"}, "notes_on_the_results": {"notes": ["Without the coupling, neither edge is a threefold level that lies clear of the other bands, so no split-off energy is given.", "Spins at the valence edge: the band's two branches lie within 1 meV of each other. Near Γ they have no splitting that is linear in k, or one with a coefficient under 0.05 eV Å.", "Spins at the conduction edge: the band's two branches lie within 1 meV of each other. Near Γ they have no splitting that is linear in k, or one with a coefficient under 0.05 eV Å."]}, "run_times": {"this_property": ["r²SCAN+SOC single point with band energies (18 atoms, 48 k-points, with a search for the band edges): 2.0 min on 16 vCPUs (AMD EPYC)."]}}